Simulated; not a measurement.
{"material": "Pm-3m CsBr(110) on Pnma GeSe(001)", "family": "junctions of semiconductors and insulators", "design": {"substrate": "GeSe", "film": "CsBr", "fit": 1}, "method": "One abrupt interface between two stoichiometric slabs in vacuum, at 0 K, with the film strained to the substrate. Indices are on the axes of each space group's standard setting. Each crystal was relaxed beforehand in r²SCAN+rVV10 in VASP. The learned potential PET-MAD ranked its faces and endings, and with D3 chose the arrangement, and but for magnetic metals and some other magnets set the film's thinning and inner displacements and each slab's far face, which DFT holds as they are. r²SCAN+rVV10 in our DFT code (PAW, 480 eV, dipole correction) relaxed up to 6 Å on each side of the interface, and the same atoms of each slab alone, for up to three pairs of endings. The values are those of the pair with the highest work of separation less the cost of its two cuts, which is the potential's less what the bare slabs gain in DFT. Band edges are those of the unstrained bulk crystals in HSE06, plus any spin–orbit shift from r²SCAN in VASP, lined up by the atoms' potentials in each slab's middle, and followed to the interface along any field there.", "check_against_measurements": {"summary": "The valence offsets were compared with published measurements on 103 pairs, whatever face was measured, and the conduction offsets on 40, many of them derived from measured gaps. They were 0.91 and 0.93 eV off (root mean square). Half of the valence offsets were within 0.38 eV, but 19 missed by over 1 eV, and the worst by 3.9 eV. Sorted afterwards, those with a face that is said to be made neutral by a partly filled plane, or with a warning of a field, did no better than predicting no change, and those with a gap of over 6 eV were about 1.2 eV off. The work and the dipole are unchecked. About a fifth of the library was added after this comparison: most of its magnets, ordered alloys and semimetals, every crystal of over 24 atoms, and those with Pr, Nd or a noble gas.", "properties": {"valence offset": {"bar": "missed, with a mean error in a change of 0.92 eV, against a bar of 0.35 and 1.76 for predicting no change", "least_change_taken_as_resolved": "0.95 eV"}, "conduction offset": {"bar": "missed, with a mean error in a change of 0.70 eV, against a bar of 0.35 and 1.42 for predicting no change", "least_change_taken_as_resolved": "0.95 eV"}}}, "warnings": ["Nothing tests how far the two crystals would react in time, or whether this interface could be grown. Other faces, endings or oxygen contents can give very different values."], "caution": "Some of these results are doubtful; see the notes after them.", "substrate": {"formula": "GeSe", "space_group": "Pnma", "lattice_lengths_A": [10.904, 3.785, 4.571], "face": "(001)", "cells_in_the_ending": 1, "outer_planes_before_relaxing": "Ge, Se₂ at 1.8 Å, Ge at 2.3 Å", "on_the_relaxed_bare_face": "each element's outermost atom lies at a depth of 0.0 Å for Ge and 1.3 Å for Se", "hse06_gap_eV": 1.33, "r2scan_rvv10_gap_without_spin_orbit_coupling_eV": 1.04, "spin_orbit_coupling_included": true, "bare_ionisation_energy_eV": 4.86, "bare_electron_affinity_eV": 3.53}, "film": {"formula": "CsBr", "space_group": "Pm-3m", "lattice_lengths_A": [4.271, 4.271, 4.271], "face": "(110)", "cells_in_the_ending": 1, "outer_planes_before_relaxing": "CsBr, CsBr at 3.0 Å", "on_the_relaxed_bare_face": "each element's outermost atom lies at a depth of 0.0 Å for Br and 0.0 Å for Cs", "note": "The lattice lengths are the unstrained crystal's, and the bare levels the strained film's.", "hse06_gap_eV": 5.57, "r2scan_rvv10_gap_without_spin_orbit_coupling_eV": 5.26, "spin_orbit_coupling_included": true, "bare_ionisation_energy_eV": 6.13, "bare_electron_affinity_eV": 0.57}, "fit": "3 cells of CsBr(110) on 2 of GeSe(001), with [1-11] along [010], in 82.6 Å² and 116 atoms; the film is strained by +4.2% and +2.3% in the plane and −1.8% along its normal", "values": {"valence_offset_eV": -1.92, "conduction_offset_eV": 2.31, "work_of_separation_J_per_m2": 0.23, "shortest_distance_across_A": 3.16, "interface_dipole_eV": -0.65, "alignment": "straddling (type I), with the lower conduction edge in GeSe and the higher valence edge in GeSe"}, "standard_errors": {}, "definitions": {"valence_offset_eV": "The film's valence edge less the substrate's.", "conduction_offset_eV": "The film's conduction edge less the substrate's.", "work_of_separation_J_per_m2": "The energy to part the interface into two relaxed slabs, with the film still strained.", "shortest_distance_across_A": "The shortest distance between an atom of the substrate and one of the film.", "interface_dipole_eV": "How far joining raises the film's levels against the substrate's, from where a common vacuum level puts them."}, "search": ["the learned potential PET-MAD, with D3's dispersion, relaxed 32 placings, and has a work of separation of 0.24 J/m² for this one", "GeSe ends, before relaxing and in one cell of its face, in Ge, Se₂ at 1.8 Å, Ge at 2.3 Å", "CsBr ends, before relaxing and in one cell of its face, in CsBr, CsBr at 3.0 Å"], "other_endings": [], "bonding": "shortest distance across 3.16 Å (Br–Ge, the film's atom first); contacts within 1.17 times their covalent radii and 0.7 Å of both atoms' shortest: Cs–Ge 3.6 per nm² at 3.55–3.59 Å, Cs–Se 4.8 per nm² at 3.99–4.23 Å", "structure": {"cell_A": [[7.571, 0.0, 0.0], [0.0, 10.904, 0.0], [0.0, 0.0, 53.76]], "symbols": "Ge Se Se Ge Ge Se Se Ge Ge Se Se Ge Ge Se Se Ge Ge Se Se Ge Ge Se Se Ge Ge Se Se Ge Ge Se Se Ge Ge Se Se Ge Ge Se Se Ge Ge Se Se Ge Ge Se Se Ge Ge Se Se Ge Ge Se Se Ge Ge Se Se Ge Ge Se Se Ge Ge Se Se Ge Ge Se Se Ge Ge Se Se Ge Ge Se Se Ge Cs Br Cs Br Cs Br Cs Br Cs Br Cs Br Cs Br Cs Br Cs Br Cs Br Cs Br Cs Br Cs Br Cs Br Cs Br Cs Br Cs Br Cs Br", "substrate_atoms": 80, "positions_from_the_learned_potential_A": [[2.84, 0.51, 6.74], [0.95, 1.53, 8.1], [2.84, 9.2, 8.02], [0.94, 4.1, 8.56], [0.94, 9.58, 9.7], [2.84, 3.81, 10.23], [0.95, 7.09, 10.31], [2.84, 1.29, 10.88], [2.84, 6.82, 12.01], [0.95, 1.61, 12.57], [2.84, 9.29, 12.67], [0.95, 4.11, 13.15], [0.95, 9.56, 14.37], [2.84, 3.84, 14.85], [0.95, 7.06, 14.96], [2.84, 1.34, 15.44], [2.84, 6.8, 16.66], [0.95, 1.61, 17.14], [2.84, 9.29, 17.24], [0.95, 4.11, 17.72], [0.95, 9.56, 18.94], [2.84, 3.84, 19.42], [0.95, 7.06, 19.53], [2.84, 1.34, 20.01], [2.84, 6.8, 21.23], [0.95, 1.61, 21.71], [2.84, 9.29, 21.81], [0.95, 4.11, 22.29], [0.95, 9.56, 23.52], [2.84, 3.84, 24.0], [0.95, 7.07, 24.07], [2.85, 1.35, 24.64], [2.84, 6.74, 25.77], [0.95, 1.62, 26.36], [2.84, 9.27, 26.43], [0.98, 4.1, 26.97], [0.95, 9.56, 28.07], [2.85, 3.72, 28.66], [0.96, 6.99, 28.61], [2.86, 6.05, 29.95], [6.62, 0.51, 6.74], [4.73, 1.53, 8.1], [6.62, 9.2, 8.02], [4.73, 4.1, 8.56], [4.73, 9.58, 9.7], [6.62, 3.81, 10.23], [4.73, 7.09, 10.31], [6.62, 1.29, 10.88], [6.63, 6.82, 12.01], [4.73, 1.61, 12.57], [6.62, 9.29, 12.67], [4.73, 4.11, 13.15], [4.73, 9.56, 14.37], [6.62, 3.84, 14.85], [4.73, 7.06, 14.96], [6.62, 1.34, 15.44], [6.62, 6.8, 16.66], [4.73, 1.61, 17.14], [6.62, 9.29, 17.24], [4.73, 4.11, 17.72], [4.73, 9.56, 18.94], [6.62, 3.84, 19.42], [4.73, 7.06, 19.53], [6.62, 1.34, 20.01], [6.62, 6.8, 21.23], [4.73, 1.61, 21.71], [6.62, 9.29, 21.81], [4.73, 4.11, 22.29], [4.73, 9.56, 23.52], [6.62, 3.84, 24.0], [4.74, 7.06, 24.11], [6.63, 1.36, 24.64], [6.64, 6.74, 25.77], [4.74, 1.58, 26.35], [6.64, 9.27, 26.43], [4.71, 4.06, 26.94], [4.74, 9.49, 28.13], [6.63, 3.72, 28.64], [4.72, 6.96, 28.39], [6.58, 5.94, 29.8], [7.15, 2.81, 47.01], [3.37, 2.81, 47.02], [4.64, 4.63, 44.06], [0.84, 4.62, 44.06], [7.15, 2.81, 41.08], [5.89, 6.44, 41.08], [4.63, 4.63, 38.11], [0.85, 4.63, 38.11], [7.24, 2.72, 35.14], [5.88, 6.47, 35.11], [4.77, 4.32, 32.42], [0.98, 4.55, 32.25], [2.11, 6.44, 47.01], [5.89, 6.44, 47.02], [7.17, 8.27, 44.06], [3.36, 8.26, 44.06], [2.11, 6.44, 41.08], [0.85, 10.08, 41.08], [7.15, 8.26, 38.11], [3.37, 8.26, 38.11], [2.11, 6.51, 35.08], [0.82, 10.1, 35.17], [7.05, 8.49, 32.25], [3.18, 8.48, 32.09], [4.63, 10.08, 47.01], [0.84, 10.08, 47.02], [2.12, 1.0, 44.06], [5.88, 0.99, 44.06], [4.63, 10.08, 41.08], [3.37, 2.81, 41.08], [2.11, 0.99, 38.11], [5.89, 0.99, 38.11], [4.54, 10.15, 35.08], [3.36, 2.76, 35.21], [2.08, 1.09, 31.55], [5.92, 0.97, 32.16]], "relaxed_positions_A": [[2.84, 0.51, 6.74], [0.95, 1.53, 8.1], [2.84, 9.2, 8.02], [0.94, 4.1, 8.56], [0.94, 9.58, 9.7], [2.84, 3.81, 10.23], [0.95, 7.09, 10.31], [2.84, 1.29, 10.88], [2.84, 6.82, 12.01], [0.95, 1.61, 12.57], [2.84, 9.29, 12.67], [0.95, 4.11, 13.15], [0.95, 9.56, 14.37], [2.84, 3.84, 14.85], [0.95, 7.06, 14.96], [2.84, 1.34, 15.44], [2.84, 6.8, 16.66], [0.95, 1.61, 17.14], [2.84, 9.29, 17.24], [0.95, 4.11, 17.72], [0.95, 9.56, 18.94], [2.84, 3.84, 19.42], [0.95, 7.06, 19.53], [2.84, 1.34, 20.01], [2.84, 6.8, 21.23], [0.95, 1.61, 21.71], [2.84, 9.29, 21.81], [0.95, 4.11, 22.29], [0.95, 9.56, 23.52], [2.84, 3.84, 24.0], [0.95, 7.07, 24.08], [2.84, 1.36, 24.67], [2.83, 6.74, 25.79], [0.94, 1.63, 26.38], [2.83, 9.3, 26.42], [0.98, 4.11, 26.98], [0.94, 9.56, 28.09], [2.85, 3.72, 28.68], [0.95, 6.98, 28.59], [2.87, 6.09, 29.96], [6.62, 0.51, 6.74], [4.73, 1.53, 8.1], [6.62, 9.2, 8.02], [4.73, 4.1, 8.56], [4.73, 9.58, 9.7], [6.62, 3.81, 10.23], [4.73, 7.09, 10.31], [6.62, 1.29, 10.88], [6.63, 6.82, 12.01], [4.73, 1.61, 12.57], [6.62, 9.29, 12.67], [4.73, 4.11, 13.15], [4.73, 9.56, 14.37], [6.62, 3.84, 14.85], [4.73, 7.06, 14.96], [6.62, 1.34, 15.44], [6.62, 6.8, 16.66], [4.73, 1.61, 17.14], [6.62, 9.29, 17.24], [4.73, 4.11, 17.72], [4.73, 9.56, 18.94], [6.62, 3.84, 19.42], [4.73, 7.06, 19.53], [6.62, 1.34, 20.01], [6.62, 6.8, 21.23], [4.73, 1.61, 21.71], [6.62, 9.29, 21.81], [4.73, 4.11, 22.29], [4.73, 9.56, 23.52], [6.62, 3.84, 24.0], [4.73, 7.07, 24.13], [6.62, 1.36, 24.66], [6.64, 6.75, 25.79], [4.74, 1.61, 26.38], [6.64, 9.3, 26.41], [4.7, 4.09, 26.96], [4.73, 9.49, 28.13], [6.62, 3.72, 28.65], [4.71, 6.96, 28.33], [6.56, 5.96, 29.78], [7.15, 2.8, 46.91], [3.37, 2.8, 46.93], [4.64, 4.63, 43.96], [0.83, 4.62, 43.96], [7.15, 2.8, 40.98], [5.89, 6.44, 40.98], [4.63, 4.62, 38.02], [0.84, 4.62, 38.02], [7.26, 2.71, 35.1], [5.88, 6.47, 35.03], [4.8, 4.28, 32.39], [0.98, 4.59, 32.16], [2.1, 6.44, 46.91], [5.89, 6.44, 46.93], [7.16, 8.26, 43.96], [3.36, 8.25, 43.96], [2.1, 6.44, 40.98], [0.84, 10.07, 40.98], [7.15, 8.26, 38.02], [3.37, 8.26, 38.02], [2.11, 6.5, 35.03], [0.84, 10.1, 35.09], [7.05, 8.51, 32.21], [3.2, 8.49, 31.98], [4.63, 10.07, 46.91], [0.84, 10.07, 46.93], [2.12, 1.0, 43.96], [5.88, 0.98, 43.96], [4.63, 10.07, 40.98], [3.37, 2.8, 40.98], [2.1, 0.99, 38.02], [5.89, 0.99, 38.02], [4.54, 10.14, 35.04], [3.35, 2.74, 35.13], [2.09, 1.09, 31.59], [5.93, 0.97, 32.13]], "largest_force_eV_per_A": 0.034}, "notes_on_the_results": {"warnings": ["The calculated cell of GeSe differs in shape from its measured one by over 5%, so the fit and the strains may not be the real crystal's."]}, "run_times": ["structure search with the learned potential PET-MAD and D3 (116 atoms): 218 s on 16 vCPUs (AMD EPYC).", "r²SCAN+rVV10 potentials and edges of a bulk crystal in our DFT code, 2 runs (2 to 8 atoms): 4 to 7 s each on 16 vCPUs (AMD EPYC, Intel Xeon).", "HSE06 band edges of a bulk crystal in our DFT code, 2 runs (2 to 8 atoms): 6 to 10 s each on 16 vCPUs (AMD EPYC).", "r²SCAN+rVV10 relaxation of a slab in our DFT code, 3 runs (36 to 116 atoms): 35 to 284 s each on 16 vCPUs (Intel Xeon).", "r²SCAN+rVV10 single point of a slab in our DFT code, 3 runs (36 to 116 atoms): 19 to 310 s each on 16 vCPUs (Intel Xeon)."]}